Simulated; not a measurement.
{"formula": "V2WFe", "space_group": "P4/mmm", "property": "electric field gradients and quadrupole couplings", "method": {"name": "r²SCAN", "program": "dft", "known_error": "In our tests on 74 crystals, none a known magnet or with a U, 83 quadrupole couplings lay typically 10% from the measured ones, but small ones can be far off, and in four salts with nearly degenerate d orbitals Fe's Mössbauer splittings were mostly 1.6 to 3 times too large."}, "notes": ["The gradients are for atoms at rest. Vzz is the tensor's principal value of largest size. A coupling is the size of eQVzz/h, for the isotope's tabulated quadrupole moment Q (Stone, IAEA, INDC(NDS)-0833, 2021).", "Spin–orbit coupling is left out, which can move the gradients at and beside W. In our tests it moved some heavy elements' by next to nothing, and Bi's in Bi₂Se₃ by over half.", "We haven't compared a gradient at W with measurement, so the known error doesn't cover it.", "The gradients are those of the magnetic state, whose order, uneven filling of the orbitals or slight distortion can give a site a gradient or an asymmetry that the structure's symmetry forbids. Where it makes a site's atoms differ, the largest is given. An NQR line leaves out the hyperfine field of that order, which would split it.", "The remaining notes are on the crystal's structure and ground state.", "r²SCAN puts the magnetic metals Cr, Fe and Co too low in energy beside many of their compounds, so one that has been made can seem unstable, most of all where that element is among its competing phases.", "r²SCAN can give a metal moments that are too large, or that the real one lacks, and can choose the wrong order."], "caution": "Some of these results are doubtful; see the notes after them.", "structure": {"cell": {"a": 3.028, "c": 5.923}, "sites": [["V", "2g", 0, 0, 0.2564], ["W", "1c", 0.5, 0.5, 0], ["Fe", "1d", 0.5, 0.5, 0.5]], "relaxed_in": "r²SCAN", "starting_structure": "a calculated one from the Alexandria database"}, "values": {"sites": {"V": {"Vzz_1e21_V_per_m2": 0.79, "asymmetry": 0.0, "Vzz_axis": "along c (towards a neighbouring V)", "isotope": "51V", "quadrupole_coupling_size_MHz": 0.999, "highest_NQR_line_MHz": 0.214}, "W": {"Vzz_1e21_V_per_m2": 12.6, "asymmetry": 0.0}, "Fe": {"Vzz_1e21_V_per_m2": -2.76, "asymmetry": 0.0}}}, "ground_state": {"method": "r²SCAN", "program": "dft", "energy_above_hull_meV_per_atom": 54, "magnetic_order": "ferrimagnetic"}, "notes_on_the_results": {"notes": ["By Löwdin's projections, V's d orbitals hold 3.96 electrons, and dxy + dx²−y² − (dxz + dyz)/2 − dz² is +0.02, with z along the axis of Vzz. These counts move charge from anions to cations, so they compare only between sites with like neighbours, and to about 0.03 electron. A positive imbalance makes Vzz more positive, but uneven p orbitals, which aren't counted, often outweigh it.", "At W and Fe, a coarser mesh of k-points may change the gradient by up to a quarter, or by 0.04 × 10²¹ V/m² where it is small."]}, "run_times": {"this_property": ["r²SCAN single point with electric field gradients, 2 runs (4 atoms, spin-polarised): 47 s (7,056 k-points) and 70 s (17,576 k-points) on 16 vCPUs (AMD EPYC).", "r²SCAN single point (4 atoms, 3,872 k-points, spin-polarised): 68 s on 4 vCPUs (AMD EPYC).", "Together these used 36 vCPU-minutes."]}}